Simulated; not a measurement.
{"formula": "Sr6YAl(BO3)6", "space_group": "R-3", "property": "point defect", "of": {"defect": "Zr on Y's site"}, "method": {"name": "r²SCAN supercell at one k-point, searched from several starting structures in PBEsol, corrected for its size, and set against HSE06's band edges", "program": "VASP 6.6.1, with our DFT code for the band edges and the permittivity, and pydefect 0.10.1 for the correction"}, "notes": ["Charges from +1 to −3 were calculated, in a supercell of 128 atoms whose images lie 12.2 Å apart. There, at one mean-value k-point, away from Γ, VASP relaxed 19 defect structures with PBEsol, and then, with r²SCAN, the best at each charge that the defect held. A relaxation stops, often at its first step in the second functional, once it is predicted to gain under 4 meV more in the first or 8 meV in the second, and that gain is counted. One that runs out of steps may have up to 50 meV left. The size correction (after Kumagai and Oba) uses a static permittivity of 10.1 to 10.4 by axis.", "Where Zr has a partly filled d or f shell, its levels are less sure, since r²SCAN misplaces such a shell.", "The remaining notes are on the crystal's structure and ground state.", "The gap in r²SCAN is typically 20 to 30% too narrow, by our tests."], "caution": "Some of these results are doubtful; see the notes after them.", "structure": {"cell": {"a": 12.164, "c": 9.089}, "sites": [["Sr", "18f", 0.042, 0.4725, 0.3045], ["Y", "3a", 0, 0, 0], ["Al", "3b", 0, 0, 0.5], ["B", "18f", 0.0573, 0.1901, 0.244], ["O", "18f", 0.0088, 0.2633, 0.195], ["O", "18f", 0.0312, 0.8701, 0.151], ["O", "18f", 0.0413, 0.1494, 0.3884]], "relaxed_in": "r²SCAN", "starting_structure": "a calculated one from the Materials Cloud three-dimensional crystals database, as copied in the data set Massive Atomic Diversity"}, "values": {"host_band_gap_eV": 6.82, "stable_charges": [1, 0, -1, -2, -3], "transition_levels": [{"charges": "+1/0", "above_valence_band_eV": 5.29, "below_conduction_band_eV": 1.53}, {"charges": "0/-1", "above_valence_band_eV": 5.97, "below_conduction_band_eV": 0.85}, {"charges": "-1/-2", "above_valence_band_eV": 6.17, "below_conduction_band_eV": 0.65}, {"charges": "-2/-3", "above_valence_band_eV": 6.23, "below_conduction_band_eV": 0.59}], "formation_energy_with_fermi_level_at_valence_band_top_eV": {"+1": -4.26, "0": 1.02, "-1": 6.99, "-2": 13.16, "-3": 19.39}, "formation_energy_with_fermi_level_in_mid_gap_eV": -0.85, "growth_for_these_energies": {"favours_the_defect": "most", "chemical_potentials_from_elements_at_0_K_eV": {"Zr": -2.56, "Y": -4.17}, "in_equilibrium_with": ["solid SrAl₁₂O₁₉ from the Materials Project", "solid Sr₃(BO₃)₂ from the Materials Project", "solid SrAlB₃O₇ (structure by analogy)", "solid ZrB₂ from the Materials Project", "solid SrZr(BO₃)₂ from OQMD"]}, "unpaired_electrons": {"+1": 0, "0": 1, "-1": 0, "-2": 1, "-3": 0}, "capture_of_a_carrier": {"charge_before": 0, "captures": "hole", "zero_phonon_line_eV": 5.29, "relaxation_energy_eV": 1.3, "mean_phonon_energy_meV": 84, "huang_rhys_factor": 15.5, "classical_barrier_to_nonradiative_capture_eV": 3.05, "emission_peak_if_radiative_eV": 3.99, "emission_width_at_300_K_eV": 0.81}}, "ground_state": {"method": "r²SCAN", "program": "our DFT code", "energy_above_hull_meV_per_atom": 0, "magnetic_order": "none"}, "notes_on_the_results": {"notes": ["Aligned by the mean electrostatic potential, HSE06's valence-band top lies 0.85 eV below r²SCAN's, and its conduction-band bottom 0.22 eV above r²SCAN's, whose gap is 5.75 eV with the supercell's settings. Unless it is said below, a deep level stays put while those edges move, so its depth changes by that edge's shift.", "At a charge of +1, it has 6 O at 2.11 Å, where Y had 6 O at 2.26 Å. At a charge of 0, with one unpaired electron and 90% of the atoms' spin on one Zr, it has 6 O at 2.16 to 2.26 Å, where Y had 6 O at 2.26 Å. At a charge of −1, it has 6 O at 2.12 to 2.36 Å and 1 B at 2.38 Å, where Y had 6 O at 2.26 Å, and lies 0.3 Å off the site. At a charge of −2, with one unpaired electron and 89% of the atoms' spin on one Zr, it has 6 O at 2.16 to 2.24 Å, where Y had 6 O at 2.26 Å. At a charge of −3, it has 6 O at 2.11 to 2.34 Å and 1 B at 2.37 Å, where Y had 6 O at 2.26 Å, and lies 0.3 Å off the site.", "At a charge of 0 the defect can capture a hole from the valence-band top, which frees 5.29 eV. The atoms then move, by 2.0 amu^½ Å in mass-weighted distance, and give 1.30 eV to phonons, so the emission peaks at 3.99 eV. Of that relaxation, 0.40 eV is the correction for the cell's size, mostly for the ions' polarisation beyond it. The motion and its forces are only those within the cell. By the forces that set off that motion, the phonons' mean energy is 84 meV, and so the Huang–Rhys factor is 16. That makes the band 0.78 eV wide at half its height in the cold, and 0.81 eV at 300 K. The two states' parabolas cross 3.0 eV up, which is the classical barrier to capture without light. Any error in HSE06's gap passes into these energies. Stiff modes rule the phonons' mean energy, so the Huang–Rhys factor is a lower bound. This isn't the light of a transition within Zr's own d or f shells, which wasn't calculated. The hole is taken from its band's edge, though by this method it first traps itself in this crystal, by 0.98 eV, which would lower the zero-phonon line by as much. In our tests in GaN, this method's emission peaks were 0.15 to 0.9 eV too low.", "O₂ is taken as no richer than at 1000 K and 1 bar, and all else is at 0 K. With the Fermi level less than 4.26 eV above the valence-band top, or less than 0.36 eV below the conduction-band bottom, its energy is below zero, so it would form until it had pushed the Fermi level back.", "By this method, the last electron at a charge of −1, −2 and −3 is bound hardly more deeply, if at all, than one that traps itself in the perfect crystal, which gains 1.00 eV with its self-interaction avoided. So it may belong or pass to the host, and those charges may not be stable. The charges −1 and −2 are stable by 0.10 eV at most, which is within this method's error, so they may not all be stable. Each charge's spin was chosen at a k-point that splits degenerate levels, and in PBEsol unless another came close there, so a higher one may be the true one. Only the nearest neighbours are listed, so longer bonds may be left out. HSE06 often makes so wide a gap too narrow, by a few tenths of an eV or, in the widest, by over 2 eV, so levels may lie further from one edge or both than is given, and one just inside the true gap may be missed. The edges' error also passes into the formation energies of charged states, and of those with a shallow or localised carrier."], "on_the_method": {"known_error": "Twenty donors' levels were 0.15 eV from measured ones on average, but the seven deeper than 0.1 eV were 0.4 off and the worst 1.4; formation energies were 0.5 eV off for Schottky and Frenkel pairs, nearly all in halides, and a like calculation of neutral oxygen vacancies was 0.8 eV off."}}, "run_times": {"this_property": ["Our DFT code, r²SCAN single point (32 atoms, 3×3×3 k-mesh): 13 s on 4 vCPUs (AMD EPYC).", "Our DFT code, HSE06 single point with band energies (32 atoms, 3×3×3 k-mesh, bands at 1 k-point): 1.7 min on 16 vCPUs (Intel Xeon).", "Our DFT code, r²SCAN single point with band energies (32 atoms, 4×4×4 k-mesh, bands at 4 k-points): 12 s on 16 vCPUs (Intel Xeon).", "Our DFT code, r²SCAN DFPT Γ-point phonons, permittivity and Born charges with their ground state (32 atoms, 3×3×3 k-mesh, further k-points of its own for the field's response): 59 s on 16 vCPUs (AMD EPYC).", "pydefect, finite-size charge corrections, 22 runs: 2 to 3 s each on 4 vCPUs, summing to 49 s.", "Its runs, timed or not, include those on the perfect crystal, and any on an element, but not those behind its hull of competing phases."]}}